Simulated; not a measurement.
{"formula": "Ba3P4", "space_group": "Fdd2", "property": "Raman spectrum", "method": {"name": "harmonic modes at Γ, from force constants by displacements in r²SCAN+rVV10, and Born charges and Raman tensors by perturbation theory in r²SCAN, with Placzek's formula for a powder's areas at 532 nm and 300 K, off resonance", "program": "The DFT code, with our own scripts for the modes, their symmetries and their areas", "known_error": "In our tests on 40 insulators, half of 110 measured Raman lines were met within 1.4%, and nine in ten within 7%."}, "notes": ["Strongest means of largest area. Widths aren't calculated, and a narrow line may stand taller.", "Only a few kinds of bond are examined in naming a mode's motion, so it may also stretch others.", "Stability away from Γ wasn't calculated."], "caution": "Some of these results are doubtful; see the notes after them.", "structure": {"cell": {"a": 14.838, "b": 18.179, "c": 6.19}, "sites": [["Ba", "8a", 0, 0, 0], ["Ba", "16b", 0.0055, 0.1692, 0.4922], ["P", "16b", 0.0778, 0.4968, 0.0068], ["P", "16b", 0.097, 0.1729, 0.98]], "relaxed_in": "r²SCAN+rVV10", "starting_structure": "a measured one from the Crystallography Open Database"}, "values": {"lines_allowed_by_symmetry": 39, "strongest_line_cm-1": null, "strongest_line_percent_of_area": null, "strongest_line_efficiency_1e-9_per_cm_per_sr": null, "total_efficiency_1e-9_per_cm_per_sr": null, "lines": [{"frequency_cm-1": 53, "symmetry": "B1", "area_percent_of_strongest": null, "kinetic_energy_and_motion": "Ba 98%"}, {"frequency_cm-1": 55, "symmetry": "B2", "area_percent_of_strongest": null, "kinetic_energy_and_motion": "Ba 94%"}, {"frequency_cm-1": 57, "symmetry": "A2", "area_percent_of_strongest": null, "kinetic_energy_and_motion": "Ba 87%"}, {"frequency_cm-1": 69, "symmetry": "B2", "area_percent_of_strongest": null, "kinetic_energy_and_motion": "Ba 83%, P 17%"}, {"frequency_cm-1": 74, "symmetry": "B1", "area_percent_of_strongest": null, "kinetic_energy_and_motion": "Ba 91%"}, {"frequency_cm-1": 80, "symmetry": "A2", "area_percent_of_strongest": null, "kinetic_energy_and_motion": "Ba 83%, P 17%"}, {"frequency_cm-1": 81, "symmetry": "A1", "area_percent_of_strongest": null, "kinetic_energy_and_motion": "Ba 97%"}, {"frequency_cm-1": 84, "symmetry": "B2", "area_percent_of_strongest": null, "kinetic_energy_and_motion": "Ba 98%"}, {"frequency_cm-1": 89, "symmetry": "A2", "area_percent_of_strongest": null, "kinetic_energy_and_motion": "Ba 93%"}, {"frequency_cm-1": 90, "symmetry": "A1", "area_percent_of_strongest": null, "kinetic_energy_and_motion": "Ba 88%"}, {"frequency_cm-1": 93, "symmetry": "B1", "area_percent_of_strongest": null, "kinetic_energy_and_motion": "Ba 96%"}, {"frequency_cm-1": 94, "symmetry": "B1", "area_percent_of_strongest": null, "kinetic_energy_and_motion": "Ba 90%"}, {"frequency_cm-1": 97, "symmetry": "A1", "area_percent_of_strongest": null, "kinetic_energy_and_motion": "Ba 91%"}, {"frequency_cm-1": 114, "symmetry": "B2", "area_percent_of_strongest": null, "kinetic_energy_and_motion": "Ba 95%"}, {"frequency_cm-1": 116, "symmetry": "A2", "area_percent_of_strongest": null, "kinetic_energy_and_motion": "Ba 100%"}, {"frequency_cm-1": 129, "symmetry": "B2", "area_percent_of_strongest": null, "kinetic_energy_and_motion": "P 94%"}, {"frequency_cm-1": 144, "symmetry": "B1", "area_percent_of_strongest": null, "kinetic_energy_and_motion": "P 87%"}, {"frequency_cm-1": 162, "symmetry": "A1", "area_percent_of_strongest": null, "kinetic_energy_and_motion": "P 73%, Ba 27%"}, {"frequency_cm-1": 163, "symmetry": "B2", "area_percent_of_strongest": null, "kinetic_energy_and_motion": "P 73%, Ba 27%; shifts P₄ groups"}, {"frequency_cm-1": 165, "symmetry": "A2", "area_percent_of_strongest": null, "kinetic_energy_and_motion": "P 77%, Ba 23%"}, {"frequency_cm-1": 167, "symmetry": "B1", "area_percent_of_strongest": null, "kinetic_energy_and_motion": "P 87%; shifts P₄ groups"}, {"frequency_cm-1": 173, "symmetry": "B1", "area_percent_of_strongest": null, "kinetic_energy_and_motion": "P 93%; turns P₄ groups"}, {"frequency_cm-1": 176, "symmetry": "A1", "area_percent_of_strongest": null, "kinetic_energy_and_motion": "P 84%, Ba 16%; turns P₄ groups"}, {"frequency_cm-1": 183, "symmetry": "B2", "area_percent_of_strongest": null, "kinetic_energy_and_motion": "P 90%; turns P₄ groups"}, {"frequency_cm-1": 193, "symmetry": "A2", "area_percent_of_strongest": null, "kinetic_energy_and_motion": "P 95%; bends P₄ groups"}, {"frequency_cm-1": 194, "symmetry": "B2", "area_percent_of_strongest": null, "kinetic_energy_and_motion": "P 93%; turns P₄ groups"}, {"frequency_cm-1": 198, "symmetry": "A2", "area_percent_of_strongest": null, "kinetic_energy_and_motion": "P 97%"}, {"frequency_cm-1": 200, "symmetry": "B1", "area_percent_of_strongest": null, "kinetic_energy_and_motion": "P 88%"}, {"frequency_cm-1": 203, "symmetry": "A1", "area_percent_of_strongest": null, "kinetic_energy_and_motion": "P 99%; bends P₄ groups"}, {"frequency_cm-1": 216, "symmetry": "A1", "area_percent_of_strongest": null, "kinetic_energy_and_motion": "P 98%; bends P₄ groups"}, {"frequency_cm-1": 218, "symmetry": "A2", "area_percent_of_strongest": null, "kinetic_energy_and_motion": "P 95%; bends P₄ groups"}, {"frequency_cm-1": 234, "symmetry": "B1", "area_percent_of_strongest": null, "kinetic_energy_and_motion": "P 98%; bends P₄ groups"}, {"frequency_cm-1": 240, "symmetry": "B2", "area_percent_of_strongest": null, "kinetic_energy_and_motion": "P 97%; bends P₄ groups"}, {"frequency_cm-1": 309, "symmetry": "A2", "area_percent_of_strongest": null, "kinetic_energy_and_motion": "P 100%; stretches P–P"}, {"frequency_cm-1": 310, "symmetry": "A1", "area_percent_of_strongest": null, "kinetic_energy_and_motion": "P 99%; stretches P–P"}, {"frequency_cm-1": 391, "symmetry": "B2", "area_percent_of_strongest": null, "kinetic_energy_and_motion": "P 100%; stretches P–P"}, {"frequency_cm-1": 395, "symmetry": "A2", "area_percent_of_strongest": null, "kinetic_energy_and_motion": "P 100%; stretches P–P"}, {"frequency_cm-1": 397, "symmetry": "B1", "area_percent_of_strongest": null, "kinetic_energy_and_motion": "P 100%; stretches P–P"}, {"frequency_cm-1": 399, "symmetry": "A1", "area_percent_of_strongest": null, "kinetic_energy_and_motion": "P 100%; stretches P–P"}], "optical_modes_by_where_symmetry_allows_them": {"Raman": "10A2", "Raman and infrared": "9A1 + 10B1 + 10B2"}, "mean_electronic_permittivity": 8.53}, "ground_state": {"method": "r²SCAN+rVV10", "program": "dft", "energy_above_hull_meV_per_atom": 0, "magnetic_order": "none"}, "notes_on_the_results": {"notes": ["In r²SCAN+rVV10 the least direct gap is only 0.65 eV, under our limit of 0.7 eV, below which a response of third order depends strongly on the gap, and may not be converged. So the lines' areas are unsettled, and nothing that rests on them counts as a value.", "By the unsettled areas, the line of largest area, at 198 cm⁻¹ and of symmetry A2, has an efficiency of 1767 × 10⁻⁹ per cm and steradian, and 10% of the area of all the transverse lines. Together, they have 17065 × 10⁻⁹ per cm and steradian.", "The line at 310 cm⁻¹ is 98% as strong as the strongest, so a small error could make them change places.", "In the vibration at 198 cm⁻¹, with the largest move of an atom taken as 0.1 Å, the first-order changes of length include −0.09 to +0.09 Å for Ba–P (3.15 to 3.46 Å long, and changing most at 3.24).", "With a least direct gap of only 0.65 eV in r²SCAN+rVV10, the Raman strengths are rough, and in our test a gap of 1.2 eV gave ZnO the wrong strongest line. They grow fast as a gap narrows, so any error in the gap shows in them, and a laser of 2.33 eV that is near the real gap, or above it, gives other strengths, by resonance.", "Polar modes are given at their transverse frequencies, with only the Raman area that is scattered within about 15 cm⁻¹ of those. Their longitudinal and oblique waves scatter at other frequencies, up to 406 cm⁻¹, and are left out of the lines, the total and the shares.", "The remaining notes are on the crystal's structure and ground state.", "At its size, the gap in r²SCAN+rVV10 is typically 20 to 40% too narrow, by our tests, and can be under half the real one."]}, "run_times": {"this_property": ["r²SCAN+rVV10 finite-difference Γ-point phonons with their ground state (14 atoms, 96 k-points): 2.7 min on 16 vCPUs (AMD EPYC).", "r²SCAN DFPT permittivity and Born charges with their ground state (14 atoms, 96 k-points, further k-points of its own for the field's response): 64 s on 16 vCPUs (AMD EPYC).", "r²SCAN DFPT Raman tensors and χ⁽²⁾ with their ground state (14 atoms, 24 k-points, 192-point k-mesh for the density and further k-points of its own for the field's response): 3.7 min on 16 vCPUs (AMD EPYC).", "Together these used 2.0 vCPU-hours."]}}